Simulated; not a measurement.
{"formula": "CsNpPuCl6", "space_group": "C2/c", "property": "refractive index and optical absorption", "method": {"name": "r²SCAN+rVV10 by independent particles, moved to HSE06's gap, without excitons, local fields, phonons or spin–orbit coupling", "program": "dft", "known_error": "We have no test on magnets, and in our tests on 54 other crystals with direct gaps over 1.2 eV, it missed the refractive index measured below the gap by 3% on average."}, "notes": ["Spin–orbit coupling, which is left out, splits a partly filled f shell, and may change the gap and this spectrum markedly.", "The onsets share the error of HSE06's gap. We have no test on such magnets, and in our tests on four magnetic dioxides of actinides HSE06 missed the measured gap by 0.3 eV on average.", "The remaining notes are on the crystal's structure and ground state.", "A partly filled 5f shell has several states in r²SCAN, and a calculation can end in one that is up to 0.1 eV per atom above the lowest, with another gap and another ranking of the magnetic orders. An order of the 5f electrons can distort a crystal far more here than it really does: in our tests it strained a cubic one by 3.5%.", "The ground state's moments on neptunium and plutonium are the spins alone, without the orbital moments that spin–orbit coupling brings. The real moments on neptunium and plutonium, and their order, may be quite different, or they may vanish.", "r²SCAN puts the filled 5f levels of neptunium and plutonium too high and the empty ones too low, so the real gap may be much wider than r²SCAN's, as it was by 1.5 to 2 eV in our tests of three dioxides.", "r²SCAN+rVV10 can choose the wrong magnetic order, or give one to a crystal that really has none."], "caution": "Some of these results are doubtful; see the notes after them.", "structure": {"cell": {"a": 7.551, "b": 12.414, "c": 14.149, "beta": 90.01}, "sites": [["Cs", "4a", 0, 0, 0], ["Np", "4e", 0, 0.3351, 0.25], ["Pu", "4e", 0, 0.669, 0.25], ["Cl", "8f", 0.1339, 0.4987, 0.141], ["Cl", "8f", 0.1973, 0.1949, 0.1365], ["Cl", "8f", 0.2071, 0.1932, 0.6347]], "relaxed_in": "r²SCAN+rVV10", "starting_structure": "a calculated one from the Alexandria database"}, "values": {"refractive_index_at_long_wavelengths": 1.9, "electronic_permittivity": 3.62, "refractive_index_at_589_nm": 1.68, "refractive_index_at_589_nm_by_polarisation": {"along b": 1.42, "nearly perpendicular to the ab plane": 1.75, "at 9° from a": 1.85}, "birefringence_at_long_wavelengths": 0.482, "birefringence_at_589_nm": 0.424, "abbe_number": null, "onset_of_direct_absorption_at_1_per_μm_eV": 1.43, "onset_above_band_gap_eV": 0.04, "onset_of_direct_absorption_at_10_per_μm_eV": 1.44, "direct_absorption_at_589_nm_per_μm": 0, "efficiency_of_an_ideal_solar_cell_0.5_μm_thick_by_direct_absorption_percent": 26.5}, "ground_state": {"method": "r²SCAN+rVV10", "program": "dft", "energy_above_hull_meV_per_atom": 93, "magnetic_order": "antiferromagnetic"}, "notes_on_the_results": {"notes": ["Every transition is moved up by 1.01 eV, which makes the least direct gap 1.43 eV, as in HSE06. The band gap in HSE06 is 1.39 eV, and without phonons nothing is absorbed between the two.", "The transition across r²SCAN+rVV10's least direct gap is weak: its Kane energy 2|p|²/m is 0.07 eV, as a mean over polarisations. Several states lie at each end, and the Kane energy is summed over those at one end. No transition at that point up to 3.0 eV higher has a mean Kane energy of 1 eV. But absorption is strong just above that gap, so the transition across the least direct gap doesn't describe the edge.", "Some polarisation reaches 1 per μm at 1.43 eV, but from 1.97 to 2.18 eV none does, and only at 2.44 eV do they all. The first polarisation lies at 13° from b and the last along c, 88° apart. In between, the strongest absorption falls back to 0.00 per μm, at 2.11 eV.", "Up to 8 eV, the mean ε₂, smoothed by 0.1 eV, has 5 peaks, of which the lowest in energy and the most prominent are 4.6 at 1.5 eV, 0.97 at 2.5 eV, 0.87 at 3.3 eV and 1.2 at 4.0 eV.", "The mean index rises by 0.1605 from 656 to 486 nm, for an Abbe number of 4.3, which doesn't count, since the crystal absorbs at or near those wavelengths.", "Sunlight (AM1.5G) offers 33.2 mA/cm² above the band gap of 1.39 eV, of which a film 500 nm thick on a mirror, with no reflection at its front, absorbs 26.4. With only the radiative loss of a perfect absorber with that gap, a film's efficiency would be 26.5%. That is as uncertain as the absorption near the edge.", "The shift exceeds the gap that it corrects, so the strength of the absorption near the edge is uncertain. Where that absorption is strong, the index is uncertain too, even at long wavelengths. In a magnet one shift for all transitions is crude, and those within an ion's own shell, which colour many such crystals, are missing. With Np and Pu, spin–orbit coupling could lower the edge by anything from almost nothing to about 1.2 eV, and no value from this spectrum is corrected for that. If p, d or f levels of Np and Pu form a band edge, spin–orbit coupling mixes them, which can brighten a weak or forbidden transition, though not one that parity forbids, and can shrink the spread between polarisations. r²SCAN+rVV10 misplaces the f levels of Np and Pu, so the transitions from or to them are unreliable.", "A weaker band lies below the main absorption, and the onset at 1 per μm may be either's.", "The remaining notes are on the crystal's structure and ground state.", "The crystal's relaxation began in space group P-31c with 18 atoms in the primitive cell, and didn't keep that symmetry.", "The ground state's band edges weren't searched for again with spin–orbit coupling, so its gap with that may be too wide."]}, "run_times": {"this_property": ["HSE06 single point with band energies, with its SCF unconverged, 2 runs (36 atoms, 4 k-points, bands at 6 k-points, spin-polarised): 3.0 to 6.1 min each on 32 vCPUs (Intel Xeon).", "PBEsol+U single point, 2 runs (36 atoms, 2 k-points, spin-polarised): 95 s to 15 min each on 4 vCPUs (Intel Xeon).", "PBEsol+U search for the lowest filling of the orbitals (36 atoms, 2 k-points, spin-polarised, light settings): 10 min on 4 vCPUs (Intel Xeon).", "HSE06 single point with band energies (36 atoms, 4 k-points, bands at 6 k-points, spin-polarised): 53 min on 32 vCPUs (Intel Xeon).", "r²SCAN+rVV10 single point with independent-particle optics, with its SCF unconverged, 2 runs (36 atoms, 48 k-points, spin-polarised): 19 min (1 k-point for the optics, 144 empty bands) and 30 min (319 empty bands) on 16 vCPUs (Intel Xeon).", "r²SCAN+rVV10 single point with independent-particle optics, 2 runs (36 atoms, 48 k-points, spin-polarised): 38 min (1 k-point for the optics, 144 empty bands) and 2.7 h (319 empty bands, k·p interpolation between the k-points) on 32 vCPUs (Intel Xeon).", "Together these used 154 vCPU-hours."]}}